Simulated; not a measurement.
{"formula": "SrCd2Br6", "space_group": "C2/m", "property": "refractive index and optical absorption", "method": {"name": "r²SCAN+rVV10 by independent particles, moved to HSE06's gap, without excitons, local fields, phonons or spin–orbit coupling", "program": "dft", "known_error": "In our tests on 54 crystals with direct gaps over 1.2 eV, it missed the refractive index measured below the gap by 3% on average, while Abbe numbers were about a quarter too high, and absorption near the edge was often only half the measured."}, "notes": ["Local fields would lower the index and the absorption most for light polarised perpendicular to its layers. In our tests on four layered semiconductors, that index less the one within the layers was 0.2 to 0.6 too high, so a large birefringence may be half the real one, and a small one many times too small or of the wrong sign.", "The onsets share the error of HSE06's gap. In our tests on 31 oxides and halides of Zn, Cd, Ga, In, Ge, Sn or Sb, HSE06's gap was nearly always narrower than the measured one, by 0.55 eV on average.", "The remaining notes are on the crystal's structure and ground state.", "The gap of a halide in r²SCAN+rVV10 is typically 25 to 35% too narrow, by our tests."], "caution": "Some of these results are doubtful; see the notes after them.", "structure": {"cell": {"a": 14.422, "b": 4.467, "c": 9.592, "beta": 84.8}, "sites": [["Sr", "2a", 0, 0, 0], ["Cd", "4i", 0.2408, 0, 0.2778], ["Br", "4i", 0.0641, 0, 0.2918], ["Br", "4i", 0.1845, 0, 0.6329], ["Br", "4i", 0.3531, 0, 0.0337]], "relaxed_in": "r²SCAN+rVV10", "starting_structure": "a calculated one from the Alexandria database"}, "values": {"refractive_index_at_long_wavelengths": 1.84, "electronic_permittivity": 3.39, "refractive_index_at_589_nm": 1.89, "refractive_index_at_589_nm_by_polarisation": {"at 8° from c": 1.85, "along b": 1.87, "nearly perpendicular to the bc plane": 1.94}, "birefringence_at_long_wavelengths": 0.078, "birefringence_at_589_nm": 0.09, "abbe_number": 24, "onset_of_direct_absorption_at_1_per_μm_eV": 3.96, "onset_above_band_gap_eV": 0.05, "onset_of_direct_absorption_at_10_per_μm_eV": 4.67, "direct_absorption_at_589_nm_per_μm": 0, "efficiency_of_an_ideal_solar_cell_0.5_μm_thick_by_direct_absorption_percent": 0.0}, "ground_state": {"method": "r²SCAN+rVV10", "program": "dft", "energy_above_hull_meV_per_atom": 106, "magnetic_order": "none"}, "notes_on_the_results": {"notes": ["Every transition is moved up by 0.68 eV, which makes the least direct gap 3.91 eV, as in HSE06. That is also its band gap.", "The transition across r²SCAN+rVV10's least direct gap, at Γ, is allowed: its Kane energy 2|p|²/m is 2.09 eV, as a mean over polarisations.", "Some polarisation reaches 1 per μm at 3.91 eV, and at 4.10 eV all of them do, a spread of 0.19 eV. The first polarisation lies at 47° from a and the last along b, 90° apart.", "Up to 11 eV, the mean ε₂, smoothed by 0.1 eV, has peaks of 2.8 at 5.9 eV, 4.8 at 7.9 eV and 4.5 at 9.2 eV.", "Spin–orbit coupling, which is left out, narrows the least direct gap by 0.11 eV, and may move the onsets by as much.", "The remaining notes are on the crystal's structure and ground state.", "The crystal's relaxation moved far from the starting structure."]}, "run_times": {"this_property": ["HSE06 single point with band energies (9 atoms, 25 k-points, bands at 6 k-points): 25 s on 16 vCPUs (Intel Xeon).", "r²SCAN+rVV10 single point with independent-particle optics (9 atoms, 60 k-points, 104 bands, k·p interpolation between the k-points): 2.1 min on 4 vCPUs (Intel Xeon).", "r²SCAN+rVV10 single point with independent-particle optics (9 atoms, 60 k-points, 1 k-point for the optics, 27 empty bands): 61 s on 4 vCPUs (Intel Xeon).", "Together these used 19 vCPU-minutes."]}}